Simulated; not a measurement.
{"material": "Cd on 3C-SiC(001)", "family": "contacts to silicon carbide", "design": {"semiconductor": "3C-SiC", "face": "(001)", "contact": "Cd"}, "name": "Cd on 3C-SiC(001)", "semiconductor": "3C-SiC", "semiconductor_face": "(001)", "contact": "Cd", "contact_structure": "hcp", "contact_space_group": "P6_3/mmc", "spin": "none, so any magnetic order is left out", "terminating_element": null, "segregated_element": null, "method": "Periodic cells of alternating semiconductor and contact, each with two interfaces and its own orientation of the contact, which takes the strain. The learned potential PET-MAD chose each cell's endings and arrangement. Our DFT code then relaxed all but the semiconductor's middle in r²SCAN (PAW, 480 eV). A barrier joins r²SCAN's Fermi level to the bulk's HSE06 band edges through the electrostatic potential in that middle, with spin–orbit coupling in the valence edge. It and the interface energy are means of the cell's two interfaces. The interface energy is against the bulk semiconductor and the strained contact, whose strain energy is the learned potential's, at the chemical potentials given, which are in the middle of any range that is left free, and against the pure element for any added atoms. That with no reservoir has each cell at the potentials that favour it least, of those that the two crystals allow. A relaxation has settled once its forces are under 0.12 eV/Å and the next step promises under 0.03 eV, or once they are under 0.35 eV/Å and two steps have gained under 0.03 eV.", "check_against_measurements": {"summary": "This method failed its comparison with measurements on such contacts. Against 8 published barriers of cleanly laid or reacted contacts on bare 6H-SiC, it was 0.39 eV off (root mean square), and 0.18 eV too high on average. Seven more, on oxygen-covered 3C-SiC, were 0.71 eV too low. Over all 15, the difference between two contacts was 0.51 eV off, which is worse than the 0.41 eV of predicting none, and had the right sign in only 12 of 23 pairs that differ by 0.2 eV or more. Most compounds, and interface energies, are unchecked. The calculated gaps are 0.11 to 0.14 eV under the measured ones in Hara's thesis (Kyoto University). So these values are this method's, and aren't known to be a real contact's.", "properties": {}}, "notes": ["with one cell, the barrier is that of the arrangement found, and another search could give a different one", "every interface is clean and at 0 K; the search lets the outer 3 to 4 Å of each crystal mix, which for a reactive metal can take up most or all of the contact, as that may be only 11 Å thick", "the search is short and can miss the lowest arrangement, and the barriers have no image lowering or band bending", "the k-mesh is shifted to leave out the zone's centre, so states at a band's very edge aren't sampled; a negative barrier means that the Fermi level lies in the band, and its size is rough", "VASP supplied the band edges' small steps from the k-mesh to the true extrema, and the spin–orbit shift"], "electron_barrier_eV": 0.43, "hole_barrier_eV": 1.79, "hse06_band_gap_eV": 2.22, "interface_energy_J_per_m2": 1.81, "interface_energy_with_no_reservoir_J_per_m2": 2.11, "values_are": "means over the cells", "cells_without_a_result": 0, "barrier_standard_error_eV": 0.27, "barrier_standard_error_is": "from the 0.27 eV by which such a contact's cells usually scatter", "chemical_potentials_against_the_elements_eV": {"Si": -0.36, "C": -0.36, "Cd": 0.0}, "cells": [{"contact_face": "(10-10)", "contact_strains_percent": [6.6, 3.8], "area_angstrom2": 37.9, "formula": "C36Cd24Si40", "electron_barrier_eV": 0.43, "hole_barrier_eV": 1.79, "interface_energy_J_per_m2": 1.81, "rough_electron_barriers_at_the_semiconductors_upper_and_lower_faces_from_the_field_in_its_middle_eV": [0.3, 0.56], "k_mesh": [4, 4, 1], "largest_force_eV_per_angstrom": 0.089, "relaxation_settled": true, "thickest_mixed_layer_angstrom": 0.0, "contact_atoms": 24, "contact_atoms_over_3.6_angstrom_from_the_semiconductors": 16, "structure_from_the_learned_potential": {"lattice_angstrom": [[6.157, 0.0, 0.0], [0.0, 6.157, 0.0], [-1.547, 0.738, 36.169]], "species": ["Cd", "Cd", "Cd", "Cd", "Cd", "Cd", "Si", "Si", "Si", "Si", "C", "C", "C", "C", "Si", "Si", "Si", "Si", "C", "C", "C", "C", "Si", "Si", "Si", "Si", "C", "C", "C", "C", "Si", "Si", "Si", "Si", "C", "C", "C", "C", "Si", "Si", "Si", "Si", "C", "C", "C", "C", "Si", "Si", "Si", "Si", "C", "C", "C", "C", "Si", "Si", "Si", "Si", "C", "C", "C", "C", "Si", "Si", "Si", "Si", "C", "C", "C", "C", "Si", "Si", "Si", "Si", "C", "C", "C", "C", "Si", "Si", "Si", "Si", "Cd", "Cd", "Cd", "Cd", "Cd", "Cd", "Cd", "Cd", "Cd", "Cd", "Cd", "Cd", "Cd", "Cd", "Cd", "Cd", "Cd", "Cd"], "cartesian_positions_angstrom": [[6.172, 5.744, -14.769], [0.019, 2.665, -14.769], [3.077, 1.998, -12.787], [3.076, 5.077, -12.787], [6.156, 1.334, -12.29], [-0.001, 4.413, -12.29], [4.345, 1.549, -10.33], [4.345, 4.627, -10.33], [1.81, 1.548, -10.328], [1.81, 4.626, -10.327], [4.598, 3.083, -9.263], [4.599, 6.161, -9.264], [1.557, 6.161, -9.263], [1.556, 3.082, -9.263], [-0.001, 0.006, -8.207], [6.156, 3.085, -8.206], [3.079, 6.16, -8.135], [3.078, 3.081, -8.135], [-0.001, 4.624, -7.108], [-0.001, 1.544, -7.108], [3.078, 1.541, -7.062], [3.078, 4.62, -7.062], [1.53, 1.542, -5.989], [4.626, 4.62, -5.989], [4.626, 1.542, -5.989], [1.53, 4.62, -5.989], [1.534, 0.002, -4.904], [1.534, 3.08, -4.903], [4.622, 0.002, -4.903], [4.622, 3.08, -4.903], [3.079, 3.079, -3.81], [3.079, 0.0, -3.81], [6.157, 3.079, -3.81], [6.157, 0.0, -3.81], [3.079, 4.618, -2.721], [3.079, 1.539, -2.721], [6.157, 4.618, -2.721], [6.157, 1.539, -2.721], [4.618, 1.539, -1.633], [4.618, 4.618, -1.633], [1.539, 1.539, -1.633], [1.539, 4.618, -1.633], [4.618, 3.079, -0.544], [4.618, 0.0, -0.544], [1.539, 3.079, -0.544], [1.539, 0.0, -0.544], [0.0, 0.0, 0.544], [0.0, 3.079, 0.544], [3.079, 0.0, 0.544], [3.079, 3.079, 0.544], [0.0, 1.539, 1.633], [0.0, 4.618, 1.633], [3.079, 1.539, 1.633], [3.079, 4.618, 1.633], [1.539, 4.618, 2.721], [1.539, 1.539, 2.721], [4.618, 4.618, 2.721], [4.618, 1.539, 2.721], [1.539, 0.0, 3.81], [1.539, 3.079, 3.81], [4.618, 0.0, 3.81], [4.618, 3.079, 3.81], [3.079, 3.08, 4.896], [3.079, -0.005, 4.896], [6.157, 3.073, 4.896], [6.157, 0.002, 4.896], [6.156, 4.616, 5.981], [3.079, 1.537, 5.981], [6.157, 1.537, 6.004], [3.078, 4.616, 6.003], [1.558, 1.536, 7.078], [1.521, 4.614, 7.077], [4.636, 4.614, 7.079], [4.6, 1.536, 7.079], [1.537, 3.076, 8.172], [1.539, -0.003, 8.171], [4.618, 3.076, 8.175], [4.616, 6.154, 8.175], [3.076, 3.318, 9.237], [6.157, 2.826, 9.236], [6.157, 0.238, 9.237], [3.077, 5.904, 9.235], [3.093, 1.53, 11.259], [0.009, 4.61, 11.261], [3.22, 4.601, 11.622], [6.042, 1.525, 11.622], [1.566, -0.016, 13.51], [1.531, 3.064, 13.511], [4.396, 1.566, 13.953], [4.857, 4.646, 13.956], [1.577, 1.515, 15.987], [1.521, 4.593, 15.986], [4.614, 3.132, 16.413], [4.638, 0.055, 16.413], [1.544, 3.028, 18.445], [1.549, -0.051, 18.445], [4.625, 4.77, 18.902], [4.633, 1.692, 18.902], [1.555, 4.456, 20.914], [1.554, 1.377, 20.913]]}, "structure_relaxed_in_r2scan": {"lattice_angstrom": [[6.157, 0.0, 0.0], [0.0, 6.157, 0.0], [-1.628, 0.559, 36.134]], "species": ["Cd", "Cd", "Cd", "Cd", "Cd", "Cd", "Si", "Si", "Si", "Si", "C", "C", "C", "C", "Si", "Si", "Si", "Si", "C", "C", "C", "C", "Si", "Si", "Si", "Si", "C", "C", "C", "C", "Si", "Si", "Si", "Si", "C", "C", "C", "C", "Si", "Si", "Si", "Si", "C", "C", "C", "C", "Si", "Si", "Si", "Si", "C", "C", "C", "C", "Si", "Si", "Si", "Si", "C", "C", "C", "C", "Si", "Si", "Si", "Si", "C", "C", "C", "C", "Si", "Si", "Si", "Si", "C", "C", "C", "C", "Si", "Si", "Si", "Si", "Cd", "Cd", "Cd", "Cd", "Cd", "Cd", "Cd", "Cd", "Cd", "Cd", "Cd", "Cd", "Cd", "Cd", "Cd", "Cd", "Cd", "Cd"], "cartesian_positions_angstrom": [[6.212, 5.84, -14.752], [0.062, 2.761, -14.752], [3.076, 1.966, -12.75], [3.083, 5.045, -12.75], [6.161, 1.403, -12.305], [-0.002, 4.481, -12.305], [4.395, 1.539, -10.353], [4.394, 4.62, -10.351], [1.762, 1.539, -10.349], [1.762, 4.617, -10.35], [4.589, 3.076, -9.275], [4.59, 6.156, -9.272], [1.567, 6.154, -9.27], [1.567, 3.076, -9.272], [-0.001, 0.002, -8.219], [6.156, 3.081, -8.222], [3.079, 6.156, -8.144], [3.079, 3.077, -8.146], [-0.0, 4.618, -7.11], [-0.001, 1.542, -7.11], [3.077, 1.539, -7.061], [3.077, 4.616, -7.061], [1.529, 1.539, -5.993], [4.626, 4.619, -5.994], [4.626, 1.539, -5.994], [1.53, 4.619, -5.993], [1.534, 0.0, -4.899], [1.534, 3.078, -4.901], [4.623, 0.0, -4.9], [4.623, 3.078, -4.902], [3.079, 3.079, -3.81], [3.079, 0.0, -3.81], [6.157, 3.079, -3.81], [6.157, 0.0, -3.81], [3.079, 4.618, -2.721], [3.079, 1.539, -2.721], [6.157, 4.618, -2.721], [6.157, 1.539, -2.721], [4.618, 1.539, -1.633], [4.618, 4.618, -1.633], [1.539, 1.539, -1.633], [1.539, 4.618, -1.633], [4.618, 3.079, -0.544], [4.618, 0.0, -0.544], [1.539, 3.079, -0.544], [1.539, 0.0, -0.544], [0.0, 0.0, 0.544], [0.0, 3.079, 0.544], [3.079, 0.0, 0.544], [3.079, 3.079, 0.544], [0.0, 1.539, 1.633], [0.0, 4.618, 1.633], [3.079, 1.539, 1.633], [3.079, 4.618, 1.633], [1.539, 4.618, 2.721], [1.539, 1.539, 2.721], [4.618, 4.618, 2.721], [4.618, 1.539, 2.721], [1.539, 0.0, 3.81], [1.539, 3.079, 3.81], [4.618, 0.0, 3.81], [4.618, 3.079, 3.81], [3.078, 3.084, 4.898], [3.078, -0.004, 4.898], [6.158, 3.075, 4.898], [6.158, 0.004, 4.898], [6.16, 4.618, 5.978], [3.079, 1.539, 5.977], [6.157, 1.54, 6.002], [3.076, 4.618, 6.003], [1.557, 1.54, 7.083], [1.522, 4.619, 7.087], [4.636, 4.619, 7.078], [4.601, 1.541, 7.08], [1.542, 3.078, 8.18], [1.54, 0.002, 8.18], [4.62, 3.081, 8.17], [4.618, 6.158, 8.169], [3.086, 3.259, 9.245], [6.154, 2.897, 9.243], [6.152, 0.18, 9.244], [3.085, 5.976, 9.243], [3.058, 1.532, 11.279], [0.012, 4.61, 11.279], [3.182, 4.607, 11.586], [6.044, 1.528, 11.585], [1.52, -0.077, 13.483], [1.546, 3.002, 13.483], [4.383, 1.48, 13.916], [4.839, 4.559, 13.916], [1.63, 1.379, 15.912], [1.416, 4.458, 15.913], [4.579, 3.075, 16.379], [4.622, -0.003, 16.379], [1.546, 2.82, 18.358], [1.536, -0.26, 18.358], [4.566, 4.704, 18.863], [4.669, 1.626, 18.862], [1.563, 4.237, 20.887], [1.452, 1.158, 20.886]]}}], "notes_on_the_results": {"notes": ["the search could add or remove atoms at the chemical potentials given, as if from a reservoir, and the interface energy includes what that gained; had the two crystals been their only source, with pure elements left over, the same cells would give 2.11 J/m², or less if those elements reacted in turn"]}, "run_times": ["structure search with the learned potential PET-MAD (100 atoms): 584 s on 16 vCPUs (AMD EPYC).", "r²SCAN relaxation in our DFT code (100 atoms): 204 s on 16 vCPUs (AMD EPYC).", "r²SCAN single point in our DFT code (100 atoms): 206 s on 16 vCPUs (AMD EPYC)."]}